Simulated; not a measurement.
{"formula": "DyOF", "space_group": "R-3m", "property": "point defect", "of": {"defect": "interstitial F"}, "method": {"name": "HSE06 supercell at one k-point, with the atoms held where r²SCAN left them after a search in PBEsol, and corrected for its size", "program": "VASP 6.6.1, with our DFT code for the band gap and the permittivities, and pydefect 0.10.1 for the correction"}, "notes": ["Charges from +3 to −1 were calculated, in a supercell of 66 atoms whose images lie 10.0 Å apart. There, at one mean-value k-point, away from Γ, VASP relaxed 16 defect structures with PBEsol, and then, with r²SCAN, the best at each charge that the defect held. A relaxation stops, often at its first step in the second functional, once it is predicted to gain under 4 meV more in the first or 8 meV in the second, and that gain is counted. One that runs out of steps may have up to 50 meV left. The size correction (after Kumagai and Oba) uses a static permittivity of 11.8 to 12.5 by axis.", "The remaining notes are on the crystal's structure and ground state.", "Dy is calculated as trivalent, with its 4f electrons held in the core, so their moment and levels are left out. Its PAW file is pslibrary's, regenerated with an added f projector that was set by agreement with VASP.", "The gap in r²SCAN is usually too narrow, but the 4f levels that are left out, above all Pr's and Tb's, can really lie inside a wide gap, and make the real one narrower still."], "caution": "Some of these results are doubtful; see the notes after them.", "values": {"host_band_gap_eV": 6.66, "stable_charges": null, "transition_levels": [{"charges": "+3/+1", "above_valence_band_eV": null, "below_conduction_band_eV": null}, {"charges": "+1/-1", "above_valence_band_eV": 1.68, "below_conduction_band_eV": 4.98}]}, "structure": {"cell": {"a": 3.789, "c": 18.845}, "sites": [["Dy", "6c", 0, 0, 0.2417], ["O", "6c", 0, 0, 0.1213], ["F", "6c", 0, 0, 0.3696]], "relaxed_in": "r²SCAN", "starting_structure": "a calculated one from the Materials Project"}, "ground_state": {"method": "r²SCAN", "program": "our DFT code", "energy_above_hull_meV_per_atom": 0, "magnetic_order_without_4f_moments": "none"}, "notes_on_the_results": {"notes": ["VASP then ran HSE06 on five of the defect's structures and on the perfect cell, with the atoms held. Those are the states that were stable in r²SCAN or might become so, and the hybrid hasn't tested any other charge. The valence-band top is the perfect cell's highest level, moved by r²SCAN's step from its k-point to the true top, and the gap of 6.7 eV is HSE06's by our DFT code. The 4f electrons of Dy are held in the core, so any band edge, level or trapping that they would bring is left out.", "As the Fermi level rises through the gap, the defect's charge seems to go from +3 to +1, then −1. (+3/+1) isn't settled: at a charge of +2, its electron might trap itself in so polar a crystal, and no distortion that would trap it was calculated. Whatever that state's energy, the charges +3 and +1 cross 0.74 eV above the valence-band top and 5.92 eV below the conduction-band bottom. The charge of +1 may not be stable at all, since the state at a charge of +2 may lie lower. (+1/−1) lies 1.68 eV above the valence-band top and 4.98 eV below the conduction-band bottom. It takes more than one electron at once (negative U), and there the charge 0 lies 0.77 eV higher.", "Counting from the valence-band top, the study from r²SCAN's energies, in the same gap, has (+3/+1) unsettled at 0.69 eV; (+1/−1) at 1.51 eV.", "At a charge of −1, it has 6 O at 2.46 Å, 6 Dy at 2.51 to 2.55 Å and 2 F at 2.51 to 2.54 Å. At a charge of +1, it has 3 Dy at 2.25 to 2.38 Å, 1 O at 2.28 Å and 3 F at 2.44 to 2.51 Å, and one O atom has moved 1.8 Å away from it. At a charge of +3, it has 4 Dy at 2.28 to 2.54 Å, 3 O at 2.50 to 2.72 Å and 3 F at 2.58 to 2.69 Å, and one O atom has moved 2.4 Å away from it.", "At a charge of +1, HSE06 leaves a force of 1.0 eV/Å, net of any in the perfect cell, on an atom, so that state might gain up to some tenths of an eV by relaxing.", "Only its likeliest places were calculated, so a lower one may have been missed. At a charge of +3 it has pushed one O so far that it may have taken that atom's site, and left that atom as the interstitial. The two may then cost less apart. Only the nearest neighbours are listed, so longer bonds may be left out.", "HSE06 often makes so wide a gap too narrow, by a few tenths of an eV or, in the widest, by over 2 eV, so levels may lie further from one edge or both than is given, and one just inside the true gap may be missed."], "on_the_method": {"known_error": "This sort of defect wasn't checked systematically, but donors' levels deeper than 0.1 eV were 0.3 eV from measured ones on average, and anion vacancies' 0.5 eV."}}, "run_times": {"this_property": ["Our DFT code, r²SCAN single point (6 atoms, 108 k-points): 5 s on 4 vCPUs (Intel Xeon).", "Our DFT code, HSE06 single point with band energies (6 atoms, 64 k-points, bands at 2 k-points): 18 s on 16 vCPUs (AMD EPYC).", "Our DFT code, r²SCAN single point with band energies (6 atoms, 256 k-points, bands at 4 k-points): 9 s on 4 vCPUs (AMD EPYC).", "Our DFT code, r²SCAN DFPT Γ-point phonons, permittivity and Born charges with their ground state (6 atoms, 108 k-points): 36 s on 4 vCPUs (AMD EPYC 9R45).", "pydefect, finite-size charge corrections, 31 runs: 2 to 4 s each on 4 vCPUs, summing to 71 s.", "Its runs, timed or not, include those on the perfect crystal, and the semilocal search for the defect's structures."]}}